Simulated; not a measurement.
{"step": "SiH2SiH2* → 2 SiH2*", "face": "tetragonal MoSi₂(110)", "about": "Part of a network of reactions for the thermal atomic layer deposition of MoSi2 on itself. The slab was cut from the crystal at rev-vdW-DF2's lattice (a = 3.215, c = 7.867 Å), and is 6.8 Å thick, with its lowest 50% of atoms held and Mo and Si outermost. In rev-vdW-DF2 its surface energy is 8% above that of the lowest face that was tried, (112), at chemical potentials midway between those of the film's equilibria with its two neighbouring solids. In rev-vdW-DF2's tests of this slab with Cl, CO and an adatom, a finer k-mesh than the energies' moved an energy of adsorption by up to 0.005 eV (0.2%), a wider cell (where the site was the same) by 0.007 eV (0.3%), and more held layers by 0.04 eV (2.1%), where the percentages are of those energies' mean size. The film is taken to be this form of the crystal, though it may grow in another, or be amorphous.", "method": "Plane-wave PAW DFT in our DFT code. rev-vdW-DF2 made the structures and vibrations, from starts that learned potentials proposed, and r²SCAN+rVV10, optB88-vdW and RPBE are single points on those structures. optB88-vdW is close kin to rev-vdW-DF2, so their agreement shows little, and RPBE has no dispersion, so it binds large fragments too weakly. A star marks what is adsorbed. Each fragment is alone in its cell on a clean face, where a film that grows is crowded and rough. Energies are electronic, with no zero-point energy unless they say so. The slab is Mo28Si56, with its lowest 42 atoms held, in a cell of 1.25 nm² by 22.5 Å, with a dipole correction. Its k-mesh is 2×2 shifted for structures and 3×3 for energies, which are extrapolated from a Gaussian smearing of 0.2 eV. Each energy had a search for lower electronic states. rev-vdW-DF2's also tested for a magnet, and the other methods have spin only where it found one. Wavenumbers are with the slab held still, so by the reduced mass the stretch of a bond to one of its atoms is too low, by up to about half where that atom is much the lighter. Reactants and products are each at their lowest found, and apart, from runs that aren't among those timed here. Atoms count as bonded within 1.22 times the sum of their covalent radii plus 0.1 Å, and hollows of different stacking aren't told apart.", "search": "The learned potential PET-MAD began 18 scans and 40 guesses with the bonds half made, and refined the lowest, which it also tried at 24 other places. Another learned potential climbed from 32 copies of the lowest tops. DFT tried 4 of the lowest paths, and a lower one may exist. Moves between sites and conformers are taken to be faster than the step. One calculator jumped between all these structures, which is the likely cause of any warning on its trajectory's energy.", "known_errors": ["Against 15 barriers of small molecules on Ru, Rh, Ir and NiAl, derived from measurements (three are those of functionals that match molecular beams, one of them RPBE), the mean absolute error was 0.41 eV (46% of the mean size) in rev-vdW-DF2, 0.50 (55%) in r²SCAN+rVV10, 0.35 (39%) in optB88-vdW and 0.16 (18%) in RPBE. On average rev-vdW-DF2 put the 7 from the gas 0.56 eV (77%) too low, the 5 splittings on the surface 0.29 eV (31%) too low and the 3 recombinations 0.28 eV (22%) too high. In rev-vdW-DF2, 29 differences between them of over 0.2 eV (0.87 on average) were 58% off, and 86% had the right sign. So rev-vdW-DF2 missed our pass mark (0.2 eV and 25%, with differences under 50% off and 85% right in sign). RPBE met it. Trends between faces are barely tested. No measured case had a halogen, a precursor or a large ligand, or was on Mo or a silicide.", "A random 162 steps were searched again on PET-MAD alone, about three times as hard and from another seed. In rev-vdW-DF2 its top was over 0.1 eV lower (about 14% of a typical barrier) in 24, and that much higher in 11. Only 10 of the lower ones were converged saddles that lead to the products, and those were at most 0.5 eV lower.", "As a test of the program alone, VASP made r²SCAN+rVV10 single points on the same structures for 1099 steps of smaller fragments without spin. Its barriers differed from our DFT code's by a mean 0.004 eV (0.6% of their mean size), and by at most 0.03."], "outcome": "The top is a saddle that was converged on DFT's forces, with a negative curvature along its mode. DFT relaxations from its two sides gave the structures before and after it. Those could stop at 0.05 eV/Å, so either may be a shelf and no true minimum.", "top_above_the_reactants_eV": {"rev-vdW-DF2": 0.47, "r²SCAN+rVV10": 0.51, "optB88-vdW": 0.46, "RPBE": 0.51, "range": "0.05 eV, 10% of their mean size (0.05 eV without RPBE)"}, "reaction_energy_eV": {"rev-vdW-DF2": -0.23, "r²SCAN+rVV10": -0.37, "optB88-vdW": -0.25, "RPBE": -0.21, "range": "0.16 eV, 60% of their mean size (0.14 eV without RPBE)", "signs": "agree"}, "rates": {"about": "By transition-state theory, at kT/h over the highest in free energy of the top and the two sides, with no tunnelling, diffusion or count of equivalent paths. Where two fragments meet, a constant is per site, and is to be multiplied by both coverages. The adsorbate's atoms vibrate harmonically on a rigid slab, with imaginary modes and those under 50 cm⁻¹ raised to that, which understates the entropy of what is loosely bound.", "°C": [200, 300, 400], "forward": {"rev-vdW-DF2_zero_point_change_to_the_top_eV": -0.04, "rev-vdW-DF2_prefactor_over_the_top_at_300_°C_per_s": "6.4e+12", "log10_rate_constant_per_s": {"rev-vdW-DF2": [8.2, 9.0, 9.6], "r²SCAN+rVV10": [7.8, 8.7, 9.3], "optB88-vdW": [8.2, 9.1, 9.7], "RPBE": [7.7, 8.6, 9.3], "range": [0.5, 0.5, 0.4], "range_without_RPBE": [0.4, 0.4, 0.4]}}, "backward": {"rev-vdW-DF2_zero_point_change_to_the_top_eV": -0.01, "rev-vdW-DF2_prefactor_over_the_top_at_300_°C_per_s": "1.0e+13", "log10_rate_constant_per_s": {"rev-vdW-DF2": [5.6, 6.9, 7.9], "r²SCAN+rVV10": [3.8, 5.4, 6.5], "optB88-vdW": [5.6, 6.9, 7.8], "RPBE": [5.4, 6.7, 7.7], "range": [1.8, 1.5, 1.4], "range_without_RPBE": [1.8, 1.5, 1.4]}}}, "in_rev-vdW-DF2": {"apart": {"SiH2SiH2*": "Si to 1 Mo and 1 Si (×2); H to 1 Mo (×2)", "SiH2*": "Si to 1 Mo and 2 Si; H to 1 Mo"}, "along_the_path": {"before": {"eV_against_the_top_on_the_structures_mesh": -0.48, "parting_Si1–Si4_Å": 2.36, "bonded": "Si to 1 Mo and 1 Si (×2); H to 1 Mo (×2)"}, "top": {"eV_against_the_top_on_the_structures_mesh": 0.0, "parting_Si1–Si4_Å": 3.24, "bonded": "Si to 1 Mo and 2 Si (×2); H to 1 Mo (×2)"}, "after": {"eV_against_the_top_on_the_structures_mesh": -0.45, "parting_Si1–Si4_Å": 4.28, "bonded": "Si to 2 Mo and 2 Si (×2); H to 1 Mo (×2)"}}, "at_the_top": {"bonds_to_the_slab_Å": {"Si1–Si(s)": [2.35, 2.87], "Si1–Mo(s)": [2.65], "H3–Mo(s)": [1.87], "Si4–Si(s)": [2.29, 2.4], "Si4–Mo(s)": [2.58], "H6–Mo(s)": [1.85]}, "own_bonds_Å": {"Si1–H2": 1.52, "Si1–H3": 1.67, "Si4–H5": 1.49, "Si4–H6": 1.73}, "bader_charge_e": -0.53, "bader_charges_e": {"Si1": 0.89, "H2": -0.62, "H3": -0.55, "Si4": 0.85, "H5": -0.6, "H6": -0.5}, "work_function_eV": {"clean": 4.45, "with_it": 4.52}, "d_band_centre_of_the_bonded_atoms_when_clean_eV": -0.11, "largest_move_of_a_slab_atom_Å": 0.2, "wavenumbers_cm-1": "113i 144 172 224 262 327 374 399 433 466 559 640 987 1222 1353 1466 1993 2135", "structure_Å": "Si1 0.00 0.00 2.04; H2 1.06 -0.73 2.84; H3 0.91 1.37 1.75; Si4 -2.92 1.39 1.79; H5 -3.26 1.70 3.21; H6 -3.41 -0.27 1.76; Si(s) 1.68 -1.22 0.06; Si(s) -0.92 -0.83 0.04; Mo(s) 0.90 1.27 -0.11; Si(s) -1.58 1.81 -0.03; Si(s) -4.35 2.27 0.08; Mo(s) -3.47 -0.28 -0.08"}}, "run_times": ["a search for a fragment's poses with the learned potential PET-MAD (90 atoms): 137 s on 16 vCPUs (AMD EPYC).", "a search for a step's saddles with the learned potential PET-MAD (90 atoms): 933 s on 16 vCPUs (AMD EPYC).", "rev-vdW-DF2 search for a saddle and its ends in our DFT code, with the learned potential PET-MAD choosing the steps, 2 runs (90 atoms): 365 to 872 s each on 16 vCPUs (AMD EPYC).", "rev-vdW-DF2 relaxation of a slab in our DFT code (84 atoms): 23 s on 16 vCPUs (AMD EPYC).", "rev-vdW-DF2 single point on a slab in our DFT code, with a search for lower electronic states, 3 runs (84 to 90 atoms): 35 to 524 s each on 16 vCPUs (AMD EPYC, Intel Xeon).", "r²SCAN+rVV10 single point on a slab in our DFT code, with a search for lower electronic states, 2 runs (84 to 90 atoms): 251 to 389 s each on 16 vCPUs (Intel Xeon).", "optB88-vdW single point on a slab in our DFT code, with a search for lower electronic states, 2 runs (84 to 90 atoms): 26 to 63 s each on 16 vCPUs (AMD EPYC, Intel Xeon).", "RPBE single point on a slab in our DFT code, with a search for lower electronic states, 2 runs (84 to 90 atoms): 73 to 101 s each on 16 vCPUs (AMD EPYC, Intel Xeon).", "searches for saddles and their ends with a learned potential, and not DFT (90 atoms): 6 s on one shared H100.", "rev-vdW-DF2 force constants of an adsorbate by finite differences in our DFT code (90 atoms): 421 s on 16 vCPUs (Intel Xeon)."]}